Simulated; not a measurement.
{"formula": "Ba2Sr3CaMg2Si4O16", "space_group": "P3m1", "property": "orbital make-up of the electronic states", "method": {"name": "r²SCAN, with Löwdin's projections of the states", "program": "our DFT code", "known_error": "In our tests on 61 crystals, our DFT code and VASP agreed within 0.05 eV on a centre and 1 point on a share nine times in ten, but another choice of orbitals often changes a share by 10 to 60% of itself, and typically moves a centre by 0.1 eV, or by 0.3 for an early metal's d and 0.7 for a metal's p."}, "notes": ["Our DFT code projects the states on free atoms' orbitals, made orthogonal by Löwdin's method, and our own script averages over energy, so counts and shares are approximate.", "A shell's centre is the mean energy of the middle 80% of its filled states, over all its element's atoms, and its marks are the means around their 10% and 90% points. Its count includes its share of the bonds, so a formally empty shell has one too.", "What a shell has below the lowest energy that is counted, as in the 2s bands of N, O and F, is left out, so its count can be short.", "Energies are from the valence-band top, and states are counted down to −12 eV, or −17 for Ba 5p. A shell may have gaps between its marks, so its centre is a mean and needn't be a level. Weight in a distant band can pull a mark far out, and the centre too.", "The shares of the highest filled and the lowest empty state are means over any states that are degenerate with them. Those within 0.3 eV can differ, since a flatter band nearby can outweigh that state.", "The empty d shells of Ba, Sr and Ca are projected on for the shares, and not for the counts.", "The d shells of Ba, Sr and Ca are wide enough to take in part of the neighbours' states, so their weight in the filled states can be too high.", "These states are calculated without spin–orbit coupling, which would split Ba 5p.", "The remaining notes are on the crystal's structure and ground state.", "The gap in r²SCAN is typically 20 to 30% too narrow, by our tests."], "caution": "Some of these results are doubtful; see the notes after them.", "structure": {"cell": {"a": 5.48, "c": 13.924}, "sites": [["Ba", "1a", 0, 0, 0], ["Ba", "1a", 0, 0, 0.4973], ["Sr", "1b", "1/3", "2/3", 0.1703], ["Sr", "1b", "1/3", "2/3", 0.6682], ["Sr", "1c", "2/3", "1/3", 0.8289], ["Ca", "1c", "2/3", "1/3", 0.3314], ["Mg", "1a", 0, 0, 0.2506], ["Mg", "1a", 0, 0, 0.7471], ["Si", "1b", "1/3", "2/3", 0.3853], ["Si", "1b", "1/3", "2/3", 0.8843], ["Si", "1c", "2/3", "1/3", 0.1157], ["Si", "1c", "2/3", "1/3", 0.6093], ["O", "1b", "1/3", "2/3", 0.5], ["O", "1b", "1/3", "2/3", 0.9991], ["O", "1c", "2/3", "1/3", 0.0006], ["O", "1c", "2/3", "1/3", 0.4935], ["O", "3d", 0.175, 0.825, 0.3382], ["O", "3d", 0.1748, 0.8252, 0.8369], ["O", "3d", 0.8248, 0.1752, 0.163], ["O", "3d", 0.8248, 0.1752, 0.6573]], "relaxed_in": "r²SCAN", "starting_structure": "a calculated one from the Materials Project"}, "values": {"filled_shells": {"Ba 5p": {"electrons_per_atom": 5.9, "centre_eV": -10.15, "lower_mark_eV": -10.3, "upper_mark_eV": -9.1}, "Si 3p": {"electrons_per_atom": 0.9, "centre_eV": -3.55, "lower_mark_eV": -4.6, "upper_mark_eV": -1.8}, "O 2p": {"electrons_per_atom": 5.3, "centre_eV": -2.06, "lower_mark_eV": -4.6, "upper_mark_eV": -0.4}}, "shares_within_0.3_eV_of_the_valence_band_top_percent": {"O 2p": 95, "Sr 4d": 1, "Ba 5d": 1, "the rest": 2}, "shares_within_0.3_eV_of_the_conduction_band_bottom_percent": {"Ba 5d": 12, "O 2p": 3, "Ca 3d": 3, "Si 3p": 2, "Sr 4d": 1, "the rest": 79}, "shares_of_the_highest_filled_state_percent": {"O 2p": 96, "Sr 4d": 1, "the rest": 3}, "shares_of_the_lowest_empty_state_percent": {"Ba 5d": 11, "Si 3p": 2, "Ca 3d": 1, "O 2p": 1, "the rest": 84}}, "ground_state": {"method": "r²SCAN", "program": "our DFT code", "energy_above_hull_meV_per_atom": 7, "magnetic_order": "none"}, "notes_on_the_results": {"notes": ["The highest energy at which Ba 5p holds most of the states is −9.96 eV, and the next band begins 3.20 eV above that.", "The rest of the states lies in shells that aren't named, such as most elements' outer s, or in no orbital, as between the atoms. At the conduction-band bottom it is so large that the named shells are a poor description. Most metals' empty p shells aren't projected on, so their neighbours' counts and shares take in part of that weight."]}, "run_times": {"this_property": ["Our DFT code, r²SCAN single point with density of states, 2 runs (28 atoms, 108 k-points, 576-point k-mesh for the density of states): 63 to 66 s each on 16 vCPUs (AMD EPYC).", "Of these, the runs added for the analysis of the shells (methods run: r²SCAN) used 17 vCPU-minutes.", "Of these, the runs added for the analysis of the band edges (methods run: r²SCAN) used 18 vCPU-minutes.", "A calculation may also rest on runs that weren't added for it."]}}